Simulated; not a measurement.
{"formula": "NiIrF6", "space_group": "P-31c", "property": "relaxed structure and formation energy", "method": {"name": "r²SCAN+U (U = 2.4 eV on Ni)", "program": "Our DFT code, and our DFT code for spin–orbit coupling, in r²SCAN's locally collinear form", "known_error": "On oxides and halides with a U in our tests, it missed measured formation enthalpies by 0.03 eV per atom and volumes by 1% on average. Its competing phases and elements may have used any of our builds. Put on one zero, their energies agreed within 0.13 meV per atom in nine of ten, but about one magnetic run in fifty ended in another state."}, "notes": ["A learned potential took the relaxation's first steps, and DFT finished it. No distortion of lower symmetry was looked for, except any that an order of spins or orbitals brings, so the crystal may be unstable against one.", "The values with spin–orbit coupling rest on a further run, with no atom moved and the spins started along c. All the others leave it out. In our tests on six compounds, our DFT code and VASP differed by 0.01 eV per atom on average in the coupling's effect on the formation energy.", "The hull is built from a list of measured and predicted phases of these elements, in the same method. Most of those were relaxed by a learned potential and then loosely by DFT, which in a few left the potential's cell as it was.", "The energies of the metals with a U, and of O₂, F₂ and Cl₂, each have a shift that is fitted to measured formation enthalpies.", "In our tests on fluorides of Cr and Co, the method favoured the metal's higher valence by about 0.2 eV per metal atom, which bears on the energy above the hull.", "The formation energy is relative to Ni's fitted energy, fcc Ir and F₂'s fitted energy.", "The magnetic orders were compared without spin–orbit coupling, which is strong on Ir, and can change which is lowest.", "r²SCAN+U can choose the wrong magnetic order, or give one to a crystal that really has none."], "caution": "Some of these results are doubtful; see the notes after them.", "values": {"formation_energy_eV_per_atom": -1.909, "energy_above_hull_meV_per_atom": 9, "band_gap_eV": 0.47, "gap_is_direct": true, "least_direct_gap_eV": 0.47, "density_g_per_cm3": 6.39, "volume_Å3_per_atom": 11.86, "magnetic_order": "ferromagnetic", "kind_of_order_is_decided_in_this_method": true, "net_moment_μB_per_formula_unit": 3.0, "formation_energy_with_spin_orbit_eV_per_atom": -1.946, "band_gap_with_spin_orbit_eV": 0.52, "dimensions_of_bonding": 3, "is_polar": false, "nearest_neighbours_Å": {"Ir–F": 1.95, "Ni–F": 2.0}, "neighbours": {"Ni": "6 F at 2.00 Å [NiF₆ octahedron]", "Ir": "6 F at 1.95 Å [IrF₆ octahedron]", "F": "1 Ir at 1.95 Å and 1 Ni at 2.00 Å (Ir–F–Ni 134°)"}, "shortest_distances_of_other_pairs_Å": {"Ni–Ir": 3.64}, "lowest_mixture_of_other_formulas": [{"formula": "IrF4", "space_group": "Fdd2", "share_of_atoms": 0.625, "formation_energy_eV_per_atom": -1.598, "structure_is_from": "the Materials Project"}, {"formula": "NiF2", "space_group": "P4_2/mnm", "share_of_atoms": 0.375, "formation_energy_eV_per_atom": -2.309, "structure_is_from": "the Materials Project"}], "energy_above_that_mixture_meV_per_atom": -45}, "structure": {"cell": {"a": 4.877, "c": 9.209}, "sites": [["Ni", "2c", "1/3", "2/3", 0.25], ["Ir", "2b", 0, 0, 0], ["F", "12i", 0.0053, 0.3258, 0.124]], "relaxed_in": "r²SCAN+U (U = 2.4 eV on Ni)", "before_relaxation": {"source": "a calculated one from the Alexandria database", "space_group": "P-31c", "cell": {"a": 4.972, "c": 9.321}, "sites": [["Ni", "2c", "1/3", "2/3", 0.25], ["Ir", "2b", 0, 0, 0], ["F", "12i", 0.0096, 0.3263, 0.1234]]}}, "notes_on_the_results": {"notes": ["Through its 6 F, Ni shares corners with 6 Ir. Through its 6 F, Ir shares corners with 6 Ni.", "The crystal lies 9 meV per atom above another structure of this formula, one built by analogy with a form of NiRhF₆, in space group R-3. That structure has a formation energy of −1.918 eV per atom and 12.1 Å³ per atom, and is listed with 8 atoms in its primitive cell. On its own mesh of k-points, that structure's gap is 0.6 eV in r²SCAN+U (a full calculation may find another magnetic order, and a gap that differs by about 1 eV).", "Occupations of the d shells' natural orbitals, out of 1 for each spin, with U = 2.4 eV on Ni: Ni, majority 1.00 × 3, 0.99 × 2 and minority 0.99 × 3, 0.10 × 2.", "The electrons with a U may settle in several states, and this is the lowest that a search found in this cell.", "The band gap is direct, at M. Both edges of the gap belong to the minority spin. The conduction bands are as low at a point near k = (0.66, −0.33, 0.03), to within 0.01 eV. Here k is in the reciprocal axes of the conventional cell.", "The crystal has moments on Ir, which has no U, and in our tests on such compounds the gap in r²SCAN+U was typically a third of HSE06's.", "That build's U acts on slightly different orbitals, and its runs started from the ground state's moments, but not from its filling of the orbitals. The two runs' gaps are 0.54 eV with the coupling and 0.49 eV without it, and the gap that is given adds that change to the ground state's own.", "With spin–orbit coupling, Ir's spin density can point many ways within each atom, and r²SCAN has no unique form for that. The run with it takes the locally collinear form, which follows the spin's direction at each point. The gap and Ir's spin can depend strongly on that choice, and on the code. The projected form, which is our DFT code's default and takes only the spin along one axis, tends to give narrower gaps, and the multicollinear form wider ones. None is known to be the most accurate. We haven't tested this form's energies or densities of states against another code."]}, "run_times": {"relaxation_and_ground_state": ["The learned potential PET-OMat, first guess at the structure, which DFT may not use (16 atoms): 10 s on 4 vCPUs (AMD EPYC).", "Our DFT code, r²SCAN+U single point, 7 runs (16 atoms): from 8 s (32 k-points, spin-polarised, light settings) to 19 s (75 k-points, spin-polarised) on 4 vCPUs (AMD EPYC), summing to 92 s.", "Our DFT code, r²SCAN+U single point, 11 runs (spin-polarised): from 9 s (16 atoms, 256 k-points) to 38 s (32 atoms, 72 k-points, light settings) on 16 vCPUs (AMD EPYC), summing to 3.9 min.", "Our DFT code, r²SCAN+U search for the lowest filling of the orbitals, 2 runs (16 atoms, 18 k-points, spin-polarised, light settings): 10 to 20 s each on 4 vCPUs (AMD EPYC).", "Our DFT code, r²SCAN+U relaxation, 2 runs (spin-polarised): 15 s (16 atoms, 144 k-points, 6 steps) and 42 s (32 atoms, 54 k-points, 7 steps) on 16 vCPUs (AMD EPYC).", "Our DFT code, r²SCAN+U single point with band energies, 2 runs (16 atoms, 256 k-points, spin-polarised): 13 s (bands at 23 k-points) and 16 s (bands at 73 k-points) on 16 vCPUs (AMD EPYC).", "Our DFT code, r²SCAN+U single point with band energies (16 atoms, 75 k-points, bands at 13 k-points, spin-polarised): 23 s on 4 vCPUs (Intel Xeon).", "Our DFT code, r²SCAN+U+SOC single point with band energies (16 atoms, 75 k-points, bands at 13 k-points, with a search for the band edges over many further k-points): 79 s on 4 vCPUs (Intel Xeon).", "Together these used 1.7 vCPU-hours."]}}